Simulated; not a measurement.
{"formula": "Sr2Bi2O7", "space_group": "Imma", "property": "self-trapping of a carrier as a small polaron", "of": {"carrier": "electron"}, "method": {"name": "r²SCAN supercell at one k-point, searched from several distortions in PBEsol, with the carrier's self-interaction avoided by taking its energy from an orbital of the distorted, neutral cell and its forces from a run with a twentieth of it", "program": "VASP 6.6.1, with our DFT code for the permittivities", "known_error": "In 34 cases in oxides and halides, of which only three were free holes, it agreed with measurement on whether a carrier traps itself."}, "notes": ["A starting distortion around a single atom was calculated for Bi, and for no other element.", "Only a few of the crystal's bonds and sites were distorted, so a trap elsewhere isn't ruled out.", "The values leave out spin–orbit coupling."], "structure": {"cell": {"a": 7.814, "b": 10.811, "c": 7.892}, "sites": [["Sr", "4a", 0, 0, 0], ["Sr", "4c", 0.25, 0.25, 0.25], ["Bi", "4b", 0, 0, 0.5], ["Bi", "4d", 0.25, 0.25, 0.75], ["O", "4e", 0, 0.25, 0.8526], ["O", "8h", 0, 0.0949, 0.2747], ["O", "16j", 0.2115, 0.1185, 0.5599]], "relaxed_in": "r²SCAN", "starting_structure": "a guess, made by putting other elements into another crystal's structure, and relaxing or resizing it with learned potentials"}, "values": {"trapping_energy_eV": 0.0}, "ground_state": {"method": "r²SCAN", "program": "our DFT code", "energy_above_hull_meV_per_atom": 0, "magnetic_order": "none"}, "notes_on_the_results": {"notes": ["The supercell has 88 atoms, and its images lie 11.1 Å apart. In that cell, at one mean-value k-point, away from Γ, VASP relaxed three starting distortions with PBEsol, in which none bound the electron, and then the likeliest of them with r²SCAN. In r²SCAN, at that k-point, the undistorted cell's lowest empty orbital is 67% on O and 31% on Bi, counting only what lies within spheres about the atoms, which would miss much of it if it is s-like.", "No self-trapped electron was found. From the likeliest starting structure it spread too far to count as localised in both functionals, even when the forces that it exerts on the atoms were artificially increased. So the trapping energy is given as 0. A large polaron, wider than the cell, isn't ruled out.", "The remaining notes are on the crystal's structure and ground state.", "At its size, the gap in r²SCAN is typically 20 to 40% too narrow, by our tests, and can be under half the real one."]}, "run_times": {"this_property": ["Our DFT code, r²SCAN single point (22 atoms, 3×3×3 k-mesh): 12 s on 4 vCPUs (AMD EPYC).", "Our DFT code, r²SCAN DFPT Γ-point phonons, permittivity and Born charges with their ground state (22 atoms, 4×4×4 k-mesh, further k-points of its own for the field's response): 2.1 min on 16 vCPUs (AMD EPYC).", "pydefect, finite-size charge corrections, 2 runs: 2 to 3 s each on 4 vCPUs (AMD EPYC)."]}}